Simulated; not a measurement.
{"what": "Modifying a surface, as before an etch: added HBr, on bare bixbyite In₂O₃(111)", "coverage": "12 HBr molecules in the cell, which is 6.8 per nm², or 12 for each (1×1) cell of the unreconstructed face", "series": "The coverage changes, through 1, 3, 6, 9, 12 and 18 in the cell.", "method": "Plane-wave PAW DFT in our DFT code, with a smooth cutoff centred on 570 eV, a Γ-centred 2×2 mesh, a dipole correction, and Gaussian smearing of 0.02 eV, extrapolated to zero. Slabs and gases were relaxed in r²SCAN+rVV10. RPBE, rev-vdW-DF2 and HSE06 are single points on the r²SCAN+rVV10 structures and lattice, and of those only rev-vdW-DF2 has dispersion. The cell keeps the untreated lattice, so a modified layer can be strained. Energies have no zero-point, thermal or spin–orbit terms, and none is a barrier. Each slab's energy had a search for lower electronic states, spin-polarised ones included (a lighter one in HSE06). Each gas is the lowest of a few shapes, in each functional's own lowest spin, which needn't be the measured ground state.", "starting_surface": "In₄₈O₇₂, over 177.7 Å². The slab was cut from the bulk crystal, with 3 trilayers, of which the lowest is held. Its back is bare and relaxed.", "search": "Basin hopping with short anneals, on the learned potentials PET-MAD-XS and PET-MAD-S (1.6), which have no spin, tried 15,670 structures, with the added atoms on the surface, in its bonds and beneath it. From the lowest, 400 more were tried on another learned potential. The lowest structures at a neighbouring coverage (after a further search) and with other added elements were also tried here, first on a learned potential. The surface's own atoms could move, but none was added or lost. A structure didn't count if a molecule had come off (but for a hydride that hydrogen bonds hold), if two like added atoms had bonded, if one lay among the held atoms, or if it stood over 6 Å above the starting top. DFT calculated 20 of them and relaxed 15, with PET-MAD-S choosing the optimiser's steps. The lowest in this cell needn't be the real surface's form, nor one that it can reach.", "known_errors": "This surface's values haven't been checked against measurements. On elemental metals, r²SCAN+rVV10 overbound 14 measured adatoms by a mean 12% of their bonds (0.41 eV), and RPBE erred by 5%. Against nine measured enthalpies of reactions among main-group gases, the bare electronic energies were off by a mean 2% (0.16 eV) in r²SCAN+rVV10, 8% in RPBE, 5% in rev-vdW-DF2 and 2% in HSE06. Against four of tungsten's fluorides, which also lack spin–orbit coupling, r²SCAN+rVV10 overbound by a mean 7% (0.9 eV). Removal energies haven't been checked against measurements, and aren't etch rates. They can jump by several eV between coverages, with how well the hole heals. Of about 1,600 whose remaining atoms another calculation also reached, a fifth were over 10% lower with the rest in its lowest known form. RPBE's removal energies can be far below the others'. In one test each on Si, TiN and HfO₂, relaxing the slabs in RPBE at its own volume raised them by 1, 5 and 19% (up to 0.65 eV), which closed under a fifth of that difference. A second search, twice as hard and from another seed, ended over 0.05 eV a cell above or below the first in 3 of 78 plain overlayers, and in 33 of 76 rebuilt layers. Those 33 differed by a median 3% of the mean reaction energy (0.04 eV), and four by over 10%. On the same structures and one k-point, VASP differed from our DFT code by a mean 0.7% in both 173 reaction energies (0.01 eV) and 100 removal energies (0.03 eV). Lower structures can still have been missed. A rebuilt layer's shift of levels depends on the structure that its search ended in, which all the methods share. In 76 such layers a second search moved it by a mean 22% (0.24 eV) in r²SCAN+rVV10, and by up to 2 eV, with a change of sign. It moved 78 plain overlayers' shifts by a mean 4%, and seven of those by 0.05 to 0.5 eV.", "lowest_structure_in_r²SCAN+rVV10": "Back bonds broken in the cell: 10. Added atoms that lie beneath a neighbour, other than H on N, O or a halogen: 0. Atoms other than H, N, O, S and halogens that lie over 1.2 Å from the starting places that they best match: 2 In (up to 5.8 Å; 2 lifted by over 1.5 Å, and at most 3.8). Still whole: 0 of the 12 HBr. New bonds among the surface's own atoms: 2 In–O.", "reaction_energies_eV (negative is downhill)": [{"reaction": "HBr(g) → HBr(surface, split or whole)", "mean_from_the_starting_surface": {"r²SCAN+rVV10": -1.85, "RPBE": -1.17, "rev-vdW-DF2": -1.63, "HSE06": -1.61}, "methods_on_its_sign": "they agree", "mean_from_9_to_12_in_the_cell": {"r²SCAN+rVV10": -1.39, "RPBE": -0.79, "rev-vdW-DF2": -1.25, "HSE06": -1.19}}], "taking_off_an_atom": {"about": "The energy to take one atom of the surface into the gas, alone or with ligands from within 5 Å. PET-MAD-S ranked up to 12 unlike atoms that have enough within that reach, mostly with only their own and the nearest others, and DFT relaxed what the easiest of those left behind. That had no further search, so each value is an upper bound on its reaction's energy in this cell. A lone atom was taken from a modified site. Bonds and moves are net changes, since a like atom can drop into the hole. Only these products were tried.", "from_this_surface": [{"leaves_as": "InBr₃(g)", "its_unpaired_electrons_in_r²SCAN+rVV10": 0, "energy_eV": {"r²SCAN+rVV10": 2.04, "RPBE": 0.46, "rev-vdW-DF2": 1.69, "HSE06": 1.14}, "methods_on_the_sign": "they agree", "bonds_cut": {"In–O": 1}, "its_ligands": "It had 3 of its 3 ligands already.", "atoms_tried": 6, "largest_move_of_the_rest_Å": 0.66}, {"leaves_as": "H₂O(g)", "its_unpaired_electrons_in_r²SCAN+rVV10": 0, "energy_eV": {"r²SCAN+rVV10": 0.56, "RPBE": -0.09, "rev-vdW-DF2": 0.41, "HSE06": 0.27}, "methods_on_the_sign": "they disagree, though the two with dispersion agree", "bonds_cut": {"In–O": 2, "O–H": 1}, "net_bonds_gained_by_the_rest": {"In–Br": 2}, "its_ligands": "It had 1 of its 2 ligands, and took 1 from other atoms.", "atoms_tried": 12, "largest_move_of_the_rest_Å": 2.59}]}, "the_modified_layer": {"about": "All in r²SCAN+rVV10, as means over each group. For the surface's own atoms, two numbers are the values before and after the modification. Bonds are judged by distance. A back bond joins two of the starting surface's atoms, other than H and terminal groups, and counts as broken once it's 25% longer or another atom has gone into it. ICOHP (more negative for a stronger covalent bond, and not a bond energy) and the bond order ICOBI come from our DFT code's own, still provisional projection, and compare only between bonds of the same elements. Bader's charges are left out where their basins are in doubt. Löwdin's depend on the projection, and show only trends.", "added_atoms": [{"atoms": "7 Br, bonded to 1 In", "height_over_those_Å": 0.58, "Bader_charge_e": -0.54, "Löwdin_charge_e": -0.26, "Br–In": {"length_Å": 2.509, "range_Å": [2.45, 2.56], "ICOHP_eV": -5.13, "ICOBI": 0.81}}, {"atoms": "2 Br, bonded to 3 In", "height_over_those_Å": 1.98, "Bader_charge_e": -0.57, "Löwdin_charge_e": -0.17, "Br–In": {"length_Å": 2.924, "range_Å": [2.76, 3.06], "ICOHP_eV": -2.23, "ICOBI": 0.35}}, {"atoms": "2 Br, bonded to 2 In", "height_over_those_Å": 1.92, "Bader_charge_e": -0.57, "Löwdin_charge_e": -0.16, "Br–In": {"length_Å": 2.764, "range_Å": [2.71, 2.85], "ICOHP_eV": -3.01, "ICOBI": 0.45}}, {"atoms": "1 Br, held by hydrogen bonds alone", "Bader_charge_e": -0.68, "Löwdin_charge_e": -0.49}, {"atoms": "12 H, bonded to 1 O", "height_over_those_Å": 0.81, "Bader_charge_e": 0.61, "Löwdin_charge_e": 0.38, "H–O": {"length_Å": 0.981, "ICOHP_eV": -9.0, "ICOBI": 0.74}}], "lowest_and_highest_added_atom_over_the_starting_top_Å": [-2.04, 5.0], "mean_distance_to_the_nearest_like_added_atom_Å": {"H": 2.77, "Br": 3.78}, "the_surface's_atoms": [{"atoms": "7 In, bonded to 1 Br of the added atoms", "rise_Å": 0.12, "Bader_charge_e": [1.89, 1.92], "change_of_Löwdin_charge_e": -0.09, "back_bonds_an_atom": {"before": 5.0, "kept": 5.0}, "kept_back_bonds": {"to": "O", "length_Å": [2.149, 2.181], "ICOHP_eV": [-3.83, -3.47], "ICOBI": [0.483, 0.411]}}, {"atoms": "2 In, bonded to 2 Br of the added atoms", "rise_Å": 0.1, "Bader_charge_e": [1.9, 1.86], "change_of_Löwdin_charge_e": -0.16, "back_bonds_an_atom": {"before": 5.0, "kept": 4.5, "broken": 0.5}, "kept_back_bonds": {"to": "O", "length_Å": [2.151, 2.202], "ICOHP_eV": [-3.78, -3.25], "ICOBI": [0.476, 0.391]}}, {"atoms": "2 lifted In, bonded to 3 Br of the added atoms", "rise_Å": 3.42, "Bader_charge_e": [1.91, 1.55], "change_of_Löwdin_charge_e": -0.43, "back_bonds_an_atom": {"before": 5.0, "kept": 0.5, "broken": 4.5, "new": {"O": 0.5}}, "kept_back_bonds": {"to": "O", "length_Å": [2.146, 2.124], "ICOHP_eV": [-4.16, -3.68], "ICOBI": [0.547, 0.46]}}, {"atoms": "11 O, bonded to 1 H of the added atoms", "rise_Å": 0.07, "Bader_charge_e": [-1.26, -1.28], "change_of_Löwdin_charge_e": 0.06, "back_bonds_an_atom": {"before": 3.2, "kept": 2.6, "broken": 0.5}, "kept_back_bonds": {"to": "In", "length_Å": [2.148, 2.214], "ICOHP_eV": [-4.0, -3.18], "ICOBI": [0.504, 0.37]}}, {"atoms": "1 lifted O, bonded to 1 H of the added atoms", "rise_Å": 1.81, "Bader_charge_e": [-1.26, -1.27], "change_of_Löwdin_charge_e": 0.03, "back_bonds_an_atom": {"before": 3.0, "kept": 1.0, "broken": 2.0, "new": {"In": 1.0}}, "kept_back_bonds": {"to": "In", "length_Å": [2.146, 2.124], "ICOHP_eV": [-4.16, -3.68], "ICOBI": [0.547, 0.46]}}], "broken_back_bonds_in_the_cell": 10, "held_by_hydrogen_bonds_alone": {"Br⁻": 1}}, "levels_eV": {"about": "The edges are the highest filled and lowest empty levels on the mesh, from the vacuum over the top face. The whole slab's are often states of its untreated back, so the upper half's take only levels with a third or more of their weight above about the starting slab's middle, and can jump by 1 eV or more as a level crosses that share. They are a thin slab's, which may be surface states, and aren't the bulk's ionisation energy or electron affinity.", "edges": {"r²SCAN+rVV10": {"before": {"whole_slab": [-6.5, -5.09], "upper_half": [-6.5, -5.09]}, "after": {"whole_slab": [-7.54, -6.42], "upper_half": [-7.54, -5.11]}}, "HSE06": {"before": {"whole_slab": [-7.18, -4.8], "upper_half": [-7.18, -4.8]}, "after": {"whole_slab": [-8.06, -6.24], "upper_half": [-8.06, -4.89]}}}, "rise_of_the_vacuum_level_over_the_held_atoms'_potential": {"r²SCAN+rVV10": 1.53, "RPBE": 1.54, "rev-vdW-DF2": 1.34, "HSE06": 1.66}}, "other_structures": {"others_that_r²SCAN+rVV10_relaxed_to_within_0.01_to_0.2_eV_a_cell": 7, "some_with_other_sites_or_bonds (which needn't be the next lowest)": [{"r²SCAN+rVV10_energy_above_this_one_eV_a_cell": 2.13, "added_atoms": "12 H bonded to 1 O; 7 Br bonded to 1 In; 3 Br bonded to 2 In; 1 Br bonded to 3 In; 1 Br held by hydrogen bonds alone. Broken bonds of the surface's own: 0."}]}, "structure": {"about": "Relaxed in r²SCAN+rVV10, in Cartesian Å, and without its 40 deepest atoms.", "cell": [[14.324, 0.0, 0.0], [-7.162, 12.405, 0.0], [0.0, 0.0, 27.0]], "added": ["Br 7.63 6.04 14.95", "Br 1.10 1.64 12.94", "Br 7.48 10.10 12.76", "Br -2.74 11.58 12.58", "Br 4.86 3.92 12.43", "Br 4.72 7.89 12.42", "Br 10.51 4.45 11.94", "H 8.48 5.77 11.59", "H 5.65 11.23 10.97", "Br -3.90 8.21 10.96", "H 0.06 1.91 10.95", "Br 2.03 11.50 10.95", "Br 1.58 5.03 10.88", "Br -0.13 8.38 10.74", "H 6.58 8.32 10.69", "H 10.89 2.56 10.64", "H -2.26 4.85 10.48", "H -1.93 11.62 10.48", "H 4.12 1.92 10.33", "H 5.36 4.94 10.24", "H 9.27 4.48 10.00", "Br 6.70 2.21 9.91", "H 5.60 3.03 7.95", "H 8.93 3.56 7.90"], "others": ["In 6.25 5.96 12.93", "In -5.19 11.85 12.09", "O 7.60 6.07 11.29", "O 5.53 11.39 10.01", "O -5.45 11.47 10.00", "O 3.30 1.55 9.97", "O 0.06 1.90 9.97", "O 11.34 2.06 9.93", "O 6.85 8.38 9.75", "O -1.99 4.97 9.52", "O -1.83 11.59 9.50", "O 5.42 5.54 9.47", "O 3.78 8.21 9.32", "In 8.78 9.43 9.18", "In 7.38 6.25 9.16", "In 10.92 0.14 9.13", "O 9.12 4.90 9.13", "In 1.85 2.92 9.12", "In -7.12 12.37 8.90", "In -3.63 6.34 8.90", "In 0.27 12.38 8.89", "In 3.47 6.16 8.88", "In -0.22 6.08 8.77", "In -1.68 9.51 8.74", "In -1.54 2.94 8.72", "In 2.03 9.14 8.72", "In -3.80 12.25 8.71", "In 5.29 9.50 8.71", "O -1.92 7.46 8.34", "O 0.34 10.33 8.33", "O 1.56 7.02 8.30", "O 8.98 7.54 8.24", "O 3.17 4.17 8.18", "O -3.79 10.14 8.16", "O 0.23 3.97 8.13", "O 9.22 0.70 8.10", "O 3.62 10.69 8.10", "O 7.21 10.42 7.96", "O 12.68 0.89 7.93", "O 1.65 1.01 7.90", "O 7.05 6.04 7.03", "O 5.56 3.10 6.98", "O 8.86 3.30 6.96", "O 10.79 5.89 6.75", "O 6.83 0.10 6.75", "O 3.81 6.44 6.70", "O 12.37 3.36 6.60", "O -3.26 12.38 6.60", "O 5.22 9.04 6.55", "O -1.60 9.52 6.52", "O -0.31 6.20 6.51", "O 1.92 9.05 6.48", "In 3.76 4.29 6.19", "In 8.94 6.98 6.17", "In 8.72 1.15 6.15", "In -2.03 7.40 6.12", "In 1.74 6.94 6.12", "In 0.29 10.46 6.12", "In -3.55 10.30 5.99", "In 0.02 4.15 5.98", "In 3.55 10.36 5.97", "In 7.15 4.18 5.94", "In 6.89 10.19 5.83", "In 12.55 1.34 5.83", "In 2.05 0.86 5.81", "In 5.57 7.10 5.77", "In 5.38 1.25 5.75", "In 10.55 4.04 5.74", "O -5.58 11.16 5.50", "O 0.28 1.98 5.48", "O 5.31 11.67 5.48", "O -3.92 8.29 5.36", "O 1.92 4.86 5.31", "O 1.97 11.66 5.29", "O 3.52 2.37 5.24", "O 10.51 1.86 5.23", "O 7.47 8.18 5.22", "O 7.23 2.23 4.96", "O 5.44 5.02 4.95", "O 8.79 5.17 4.94"]}, "run_times": ["r²SCAN+rVV10 relaxation of the starting surface in our DFT code, with other functionals' single points (120 atoms): 1,735 s on 16 vCPUs (Intel Xeon).", "r²SCAN+rVV10 relaxations of a gas in our DFT code, with other functionals' single points, 3 runs (2 to 4 atoms): 99 to 800 s each on 8 vCPUs (AMD EPYC).", "relaxations with the treatment undone, on the learned potential PET-MAD-S (1.6): 34 s on 16 vCPUs (Intel Xeon 6975P-C).", "HSE06 single points in our DFT code, from r²SCAN+rVV10's states (120 atoms): 53 s on one H200.", "basin hopping on the learned potentials PET-MAD-XS and PET-MAD-S (1.6), 3 runs (144 atoms): 3,856 to 8,196 s each on 16 vCPUs (AMD EPYC).", "random changes to structures, with no calculation, 2 runs: 8 to 10 s each on 4 vCPUs (AMD EPYC, Intel Xeon).", "relaxations with a learned potential, and not DFT, 4 runs (144 atoms): 2 to 37 s each on one shared H100.", "r²SCAN+rVV10 relaxations of a coverage's candidates in our DFT code, with other functionals' single points (144 atoms): 5,476 s on 16 vCPUs (AMD EPYC).", "r²SCAN+rVV10 relaxations of the surfaces that products leave behind, in our DFT code, with other functionals' single points (140 atoms): 5,348 s on 16 vCPUs (AMD EPYC 9755).", "HSE06 single points in our DFT code, from r²SCAN+rVV10's states (140 atoms): 7,163 s on 32 vCPUs (Intel Xeon)."]}